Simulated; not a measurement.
{"material": "Fm-3m Rh(100) on Fm-3m Ni(100)", "family": "joints between two conductors", "design": {"substrate": "Ni", "film": "Rh", "fit": 1}, "method": "One abrupt interface between two stoichiometric slabs in vacuum, at 0 K, with the film strained to the substrate. Indices are on the axes of each space group's standard setting. Each crystal was relaxed beforehand in r²SCAN+rVV10 in VASP. The learned potential PET-MAD ranked its faces and endings, and with D3 chose the arrangement, and but for magnetic metals and some other magnets set the film's thinning and inner displacements and each slab's far face, which DFT holds as they are. r²SCAN+rVV10 in our DFT code (PAW, 480 eV, dipole correction) relaxed up to 6 Å on each side of the interface, and the same atoms of each slab alone, for up to three pairs of endings. The values are those of the pair with the highest work of separation less the cost of its two cuts, which is the potential's less what the bare slabs gain in DFT.", "check_against_measurements": {"summary": "The works were compared with published values for 30 pairs. The 6 pairs of solid elements, whose values rest on estimated surface energies, were 0.27 J/m² off (root mean square), but the 24 of a metal on a carbide, nitride or boride, mostly measured as liquid drops and then raised by 28% (the median by which the solid metals' calculated surface energies exceed their liquids' measured surface tensions), were 1.3 J/m² too high on average, and their differences hardly beat predicting none (1.15 against 1.26 J/m²). The work functions of 41 faces, nearly all of elements, were 0.31 eV off, and 0.11 eV too low on average. Works between other compounds, and the distance, are unchecked. About a fifth of the library was added after this comparison: most of its magnets, ordered alloys and semimetals, every crystal of over 24 atoms, and those with Pr, Nd or a noble gas.", "properties": {"work of separation": {"bar": "missed, with an error in a change of 1.18 J/m², against a bar of 0.45 and 1.44 for predicting no change", "least_change_taken_as_resolved": "1.45 J/m²"}, "contact potential": {"bar": "missed, with an error in a change of 0.41 eV, against a bar of 0.30 and 0.82 for predicting no change", "least_change_taken_as_resolved": "0.45 eV"}}}, "warnings": ["Nothing tests how far the two crystals would react in time, or whether this interface could be grown. Other faces, endings or oxygen contents can give very different values."], "substrate": {"formula": "Ni", "space_group": "Fm-3m", "lattice_lengths_A": [3.469, 3.469, 3.469], "face": "(100)", "cells_in_the_ending": 1, "outer_planes_before_relaxing": "Ni, Ni at 1.7 Å", "bare_work_function_eV": 5.05}, "film": {"formula": "Rh", "space_group": "Fm-3m", "lattice_lengths_A": [3.795, 3.795, 3.795], "face": "(100)", "cells_in_the_ending": 1, "outer_planes_before_relaxing": "Rh, Rh at 1.9 Å", "note": "The lattice lengths are the unstrained crystal's, and the bare levels the strained film's.", "bare_work_function_eV": 5.19}, "fit": "4 cells of Rh(100) on 5 of Ni(100), with [01-1] along [01-3], in 30.1 Å² and 63 atoms; the film is strained by +2.2% and +2.2% in the plane and −1.8% along its normal", "values": {"work_of_separation_J_per_m2": 4.68, "shortest_distance_across_A": 2.3, "contact_potential_eV": 0.13}, "standard_errors": {}, "definitions": {"work_of_separation_J_per_m2": "The energy to part the interface into two relaxed slabs, with the film still strained.", "shortest_distance_across_A": "The shortest distance between an atom of the substrate and one of the film.", "contact_potential_eV": "The film's work function less the substrate's, on the bare faces that join."}, "search": ["the learned potential PET-MAD, with D3's dispersion, relaxed 32 placings, and has a work of separation of 4.86 J/m² for this one", "in the search, ferromagnetic Ni kept its bulk's structure throughout"], "other_endings": [], "bonding": "shortest distance across 2.30 Å (Rh–Ni, the film's atom first); contacts within 1.17 times their covalent radii and 0.7 Å of both atoms' shortest: Rh–Ni 29.9 per nm² at 2.30–2.60 Å", "structure": {"cell_A": [[2.453, 4.906, 0.0], [-4.906, 2.453, 0.0], [0.0, 0.0, 38.4]], "symbols": "Ni Ni Ni Ni Ni Ni Ni Ni Ni Ni Ni Ni Ni Ni Ni Ni Ni Ni Ni Ni Ni Ni Ni Ni Ni Ni Ni Ni Ni Ni Ni Ni Ni Ni Ni Rh Rh Rh Rh Rh Rh Rh Rh Rh Rh Rh Rh Rh Rh Rh Rh Rh Rh Rh Rh Rh Rh Rh Rh Rh Rh Rh Rh", "substrate_atoms": 35, "positions_from_the_learned_potential_A": [[-2.45, 2.45, 7.46], [-1.23, 3.68, 9.19], [-2.45, 2.45, 10.93], [-1.23, 3.68, 12.66], [-2.45, 2.45, 14.4], [-1.23, 3.68, 16.13], [-2.45, 2.45, 17.86], [-2.45, 4.91, 7.46], [-1.23, 6.13, 9.19], [-2.45, 4.91, 10.93], [-1.23, 6.13, 12.66], [-2.45, 4.91, 14.4], [-1.23, 6.13, 16.13], [-2.45, 4.91, 17.86], [0.0, 0.0, 7.46], [-3.68, 3.68, 9.19], [0.0, 0.0, 10.93], [-3.68, 3.68, 12.66], [0.0, 0.0, 14.4], [-3.68, 3.68, 16.13], [0.0, 0.0, 17.86], [0.0, 2.45, 7.46], [1.23, 3.68, 9.19], [0.0, 2.45, 10.93], [1.23, 3.68, 12.66], [0.0, 2.45, 14.4], [1.23, 3.68, 16.13], [0.0, 2.45, 17.86], [0.0, 4.91, 7.46], [-1.23, 1.23, 9.19], [0.0, 4.91, 10.93], [-1.23, 1.23, 12.66], [0.0, 4.91, 14.4], [-1.23, 1.23, 16.13], [0.0, 4.91, 17.86], [1.24, 4.9, 30.94], [-0.6, 4.28, 29.19], [-2.44, 3.67, 27.33], [-0.6, 4.29, 25.47], [-2.44, 3.67, 23.62], [-0.62, 4.32, 21.76], [-2.44, 3.67, 19.97], [0.01, 2.44, 30.94], [-1.83, 1.83, 29.19], [-1.21, 6.12, 27.33], [-1.83, 1.83, 25.47], [-1.21, 6.12, 23.63], [-1.86, 1.81, 21.76], [-1.22, 6.13, 19.79], [-1.21, 6.12, 30.94], [-3.05, 5.51, 29.19], [0.01, 2.45, 27.33], [-3.05, 5.51, 25.47], [0.01, 2.45, 23.61], [-3.02, 5.53, 21.76], [0.01, 2.44, 20.1], [-2.44, 3.67, 30.94], [-4.28, 3.06, 29.19], [1.24, 4.9, 27.33], [-4.28, 3.06, 25.47], [1.24, 4.9, 23.62], [-4.26, 3.02, 21.76], [1.23, 4.89, 19.97]], "relaxed_positions_A": [[-2.45, 2.45, 7.46], [-1.23, 3.68, 9.19], [-2.45, 2.45, 10.93], [-1.23, 3.68, 12.66], [-2.46, 2.45, 14.39], [-1.25, 3.69, 16.12], [-2.41, 2.41, 17.89], [-2.45, 4.91, 7.46], [-1.23, 6.13, 9.19], [-2.45, 4.91, 10.93], [-1.23, 6.13, 12.66], [-2.45, 4.91, 14.39], [-1.23, 6.13, 16.14], [-2.49, 4.95, 17.89], [0.0, 0.0, 7.46], [-3.68, 3.68, 9.19], [0.0, 0.0, 10.93], [-3.68, 3.68, 12.66], [0.0, -0.0, 14.39], [-3.66, 3.67, 16.12], [0.05, 0.04, 17.89], [0.0, 2.45, 7.46], [1.23, 3.68, 9.19], [0.0, 2.45, 10.93], [1.23, 3.68, 12.66], [0.0, 2.45, 14.41], [1.24, 3.7, 16.12], [-0.0, 2.45, 17.71], [0.0, 4.91, 7.46], [-1.23, 1.23, 9.19], [0.0, 4.91, 10.93], [-1.23, 1.23, 12.66], [-0.0, 4.91, 14.39], [-1.24, 1.21, 16.12], [-0.04, 4.86, 17.89], [1.24, 4.89, 30.94], [-0.6, 4.28, 29.19], [-2.44, 3.67, 27.33], [-0.6, 4.28, 25.47], [-2.44, 3.67, 23.61], [-0.62, 4.29, 21.75], [-2.44, 3.67, 19.96], [0.02, 2.44, 30.94], [-1.83, 1.83, 29.19], [-1.21, 6.12, 27.33], [-1.82, 1.83, 25.47], [-1.21, 6.12, 23.62], [-1.84, 1.81, 21.75], [-1.21, 6.13, 19.82], [-1.21, 6.12, 30.94], [-3.05, 5.51, 29.19], [0.01, 2.44, 27.33], [-3.05, 5.51, 25.47], [0.01, 2.44, 23.62], [-3.04, 5.53, 21.75], [0.02, 2.44, 20.01], [-2.44, 3.67, 30.94], [-4.28, 3.05, 29.19], [1.24, 4.9, 27.33], [-4.28, 3.06, 25.47], [1.24, 4.9, 23.61], [-4.25, 3.05, 21.75], [1.24, 4.9, 19.97]], "largest_force_eV_per_A": 0.042}, "run_times": ["structure search with the learned potential PET-MAD and D3 (63 atoms): 80 s on 16 vCPUs (AMD EPYC).", "r²SCAN+rVV10 relaxation of a slab in our DFT code, 3 runs (28 to 63 atoms): 39 to 788 s each on 16 vCPUs (Intel Xeon).", "r²SCAN+rVV10 single point of a slab in our DFT code, 3 runs (28 to 63 atoms): 32 to 463 s each on 16 vCPUs (AMD EPYC)."]}